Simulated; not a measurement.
{"formula": "CsAuS", "space_group": "Cmcm", "property": "electric field gradients and quadrupole couplings", "method": {"name": "r²SCAN+rVV10", "program": "dft", "known_error": "These runs use's own PAW data, which differ from the ground state's."}, "notes": ["The gradients are for atoms at rest. Vzz is the tensor's principal value of largest size. A coupling is the size of eQVzz/h, for the isotope's tabulated quadrupole moment Q (Stone, IAEA, INDC(NDS)-0833, 2021).", "Spin–orbit coupling is left out, which can move the gradients at and beside Au. In our tests it moved some heavy elements' by next to nothing, and Bi's in Bi₂Se₃ by over half.", "The remaining notes are on the crystal's structure and ground state.", "The gap in r²SCAN+rVV10 is typically 20 to 30% too narrow, by our tests.", "With spin–orbit coupling a gap in r²SCAN+rVV10 is usually too narrow, so it needn't be nearer the real one than the gap without."], "caution": "The crystal's structure or ground state is in some doubt; see the notes after the results.", "structure": {"cell": {"a": 6.92, "b": 8.431, "c": 6.633}, "sites": [["Cs", "4c", 0, 0.377, 0.25], ["Au", "4a", 0, 0, 0], ["S", "4c", 0, 0.8076, 0.25]], "relaxed_in": "r²SCAN+rVV10", "starting_structure": "a calculated one from the Materials Project"}, "values": {"sites": {"Cs": {"Vzz_1e21_V_per_m2": -10.5, "asymmetry": 0.77, "isotope": "133Cs", "quadrupole_coupling_size_MHz": 0.874, "highest_NQR_line_MHz": 0.176}, "Au": {"Vzz_1e21_V_per_m2": -56.2, "asymmetry": 0.1, "Vzz_axis": "towards a neighbouring S", "isotope": "197Au", "quadrupole_coupling_size_MHz": 743, "highest_NQR_line_MHz": 372}, "S": {"Vzz_1e21_V_per_m2": -12.3, "asymmetry": 0.23, "isotope": "33S", "quadrupole_coupling_size_MHz": 20.6, "highest_NQR_line_MHz": 10.4}}}, "ground_state": {"method": "r²SCAN+rVV10", "program": "dft", "energy_above_hull_meV_per_atom": 0, "magnetic_order": "none"}, "notes_on_the_results": {"notes": ["Among the atoms of Au, Vzz lies along 2 different directions.", "By Löwdin's projections in the DFT code, Au's d orbitals hold 9.64 electrons, and dxy + dx²−y² − (dxz + dyz)/2 − dz² is +0.25, with z along the axis of Vzz. These counts move charge from anions to cations, so they compare only between sites with like neighbours, and to about 0.03 electron. A positive imbalance makes Vzz more positive, but uneven p orbitals, which aren't counted, often outweigh it.", "The gradient at Au is less sure than the known error says. Those of linear gold(I) were 11 to 38% too small, and those of square-planar gold(III) up to 1.9 mm/s off, most of all where the measured one is near zero.", "The remaining notes are on the crystal's structure and ground state.", "Learned potentials relaxed some other structures of this formula and put them higher, and DFT didn't calculate them, so one may still be lower."]}, "run_times": {"this_property": ["r²SCAN+rVV10 single point with electric field gradients (6 atoms, 192 k-points): 14 s on 4 vCPUs (Intel Xeon).", "r²SCAN+rVV10 single point (6 atoms, 192 k-points): 9 s on 4 vCPUs (AMD EPYC).", "Together these used 92 vCPU-seconds."]}}